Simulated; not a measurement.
{"formula": "LaMgInGe2", "space_group": "P3m1", "property": "electric field gradients and quadrupole couplings", "method": {"name": "r²SCAN", "program": "dft", "known_error": "In our tests on 74 crystals, 83 quadrupole couplings of various elements lay typically 10% from the measured ones, and within 25% four times in five, though small ones can be far off."}, "notes": ["The gradients are for atoms at rest. Vzz is the tensor's principal value of largest size. A coupling is the size of eQVzz/h, for the isotope's tabulated quadrupole moment Q (Stone, IAEA, INDC(NDS)-0833, 2021). A site's number counts its element's sites in the structure's order.", "Spin–orbit coupling is left out, which can move the gradients at and beside In. In our tests it moved some heavy elements' by next to nothing, and Bi's in Bi₂Se₃ by over half."], "caution": "The crystal's structure or ground state is in some doubt; see the notes after the results.", "structure": {"cell": {"a": 4.474, "c": 7.275}, "sites": [["La", "1a", 0, 0, 0], ["Mg", "1b", "1/3", "2/3", 0.356], ["In", "1c", "2/3", "1/3", 0.6221], ["Ge", "1b", "1/3", "2/3", 0.7571], ["Ge", "1c", "2/3", "1/3", 0.2433]], "relaxed_in": "r²SCAN", "starting_structure": "a guess, made by putting other elements into another crystal's structure, and relaxing or resizing it with learned potentials"}, "values": {"sites": {"La": {"Vzz_1e21_V_per_m2": 1.78, "asymmetry": 0.0, "isotope": "139La", "quadrupole_coupling_size_MHz": 8.89, "highest_NQR_line_MHz": 1.9}, "Mg": {"Vzz_1e21_V_per_m2": 0.61, "asymmetry": 0.0, "isotope": "25Mg", "quadrupole_coupling_size_MHz": 2.92, "highest_NQR_line_MHz": 0.875}, "In": {"Vzz_1e21_V_per_m2": -3.16, "asymmetry": 0.0, "Vzz_axis": "along c (towards a neighbouring Ge)", "isotope": "115In", "quadrupole_coupling_size_MHz": 58.9, "highest_NQR_line_MHz": 9.82}, "Ge1": {"Vzz_1e21_V_per_m2": -4.13, "asymmetry": 0.0, "isotope": "73Ge", "quadrupole_coupling_size_MHz": 19.6, "highest_NQR_line_MHz": 3.26}, "Ge2": {"Vzz_1e21_V_per_m2": 9.68, "asymmetry": 0.0, "isotope": "73Ge", "quadrupole_coupling_size_MHz": 45.9, "highest_NQR_line_MHz": 7.65}}}, "ground_state": {"method": "r²SCAN", "program": "dft", "energy_above_hull_meV_per_atom": 0, "magnetic_order": "none"}, "notes_on_the_results": {"notes": ["By Löwdin's projections, In's p orbital along the axis of Vzz holds 0.72 electrons, and the two across it 0.67 each on average. These counts move charge from anions to cations, so they compare only between sites with like neighbours, and to about 0.03 electron. In our tests an imbalance of under 0.2 electron followed the gradient poorly.", "The remaining notes are on the crystal's structure and ground state.", "In r²SCAN, a gap as narrow as this crystal's is often half the real one, or less."]}, "run_times": {"this_property": ["r²SCAN single point with electric field gradients (5 atoms, 3,564 k-points): 8 s on 16 vCPUs (AMD EPYC).", "r²SCAN single point with electric field gradients (5 atoms, 1,764 k-points): 22 s on 4 vCPUs (AMD EPYC).", "r²SCAN single point (5 atoms, 847 k-points): 13 s on 4 vCPUs (AMD EPYC).", "Together these used 4.5 vCPU-minutes."]}}